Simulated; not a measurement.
{"property": "binding of a point defect to a dislocation", "host": "InP", "host_structure": "zinc-blende", "dislocation": "Lomer edge dislocation", "burgers_vector": "1/2⟨110⟩, 4.18 Å long", "line": "⟨110⟩", "glide_plane": "{001}", "core": "P core", "form": "5/7 ring (rings as seen along the line)", "defect": "interstitial Be", "series": ["Interstitials at the Lomer edge dislocation (P core) in InP, by defect", "Interstitial Be at the dislocations of InP, by dislocation"], "definition": "The defect's energy in the perfect crystal less that at its best place found at the core, each over the same cell without it, so that a positive value means attraction. The defect is defined by the atoms added and removed, and may take any shape. The main value has the Fermi level at the middle of each method's own gap, and on each side the charge that HSE06 makes stable there, among those found. The cores' own bands keep their filling.", "cell": "A periodic cell of 560 atoms, 16.7 Å long along the line, has two straight dislocations of opposite sign. Each lies 21 Å from the nearest other, and the cell was strained to cancel its mean stress, except along the line. The two cores are chemically unlike, and can carry opposite charges, which shifts each one's electrostatic potential. One dislocation takes the defect.", "method": "Plane-wave PAW DFT in our DFT code, at 0 K, with no vibrations or spin–orbit coupling. Every run has a cutoff of 330 eV (the middle of its fade, and below the program's default for many elements) and Gaussian smearing of 0.01 eV. r²SCAN relaxed the structures, at its own lattice. The values in HSE06 and a dielectric-dependent r²SCAN hybrid (10.3% exact exchange, which is 1/ε∞ in r²SCAN) are single points on those. Each supercell's energy follows our DFT code's search for lower electronic states, magnetic ones included. The reference is a perfect supercell of 576 atoms with the same length along the line. Forces are under 0.02 eV/Å, at the k-point (¼, ¼, ¼). Charged cells have Kumagai and Oba's correction, with r²SCAN's static permittivity (a mean of 12.7), and the two cells are aligned by the potential at the atoms farthest from the cores. A charge counts only where our own test finds its carriers bound to the defect, and not spread through the cell or along a core. A carrier that only a hybrid's own relaxation would trap is missed.", "search": "At the core the learned potential PET-MAD made 96 relaxations, from unlike hollows and other places and from random leaps. At each charge of the main search another learned potential relaxed 76 starts. In 112 more in all, the interstitial had changed places with a near atom. DFT relaxed 19 structures: the lowest of those, and at other charges its own lowest and some with a bond opened. The perfect crystal was searched likewise, with 6 in DFT.", "known_errors": "This kind of calculation missed its small check against measurements. In Si, r²SCAN binds neutral O 44% and neutral B 90% more strongly than measured, and neutral Au 53% more weakly, though measurements average over sites. A weaker check of sites, mostly against images of nitride alloys, passed with 9 of 10: in eight cases in GaN, AlN and diamond (four from one experiment) r²SCAN puts the solute on the observed side of the core, as its size alone would, and in GaN it picks the dislocation that gathers more Al, but not the one that gathers more Mg. Binding energies in other hosts, and the charge levels, are unchecked. In 15 repeats, a cell with 1.8 times the atoms changed r²SCAN's binding by 0.025 eV (3%) on average, and by up to 0.08 eV (20%) for a charged dopant in GaAs. In 5, a longer line changed it by 0.016 eV (1%) on average. In 29 random cases, two searches from different seeds, one twice as wide and neither with exchanges of atoms, gave main values within 0.05 eV in 25. For a vacancy and an interstitial in SiC they differed by 0.6 and 0.7 eV (19 and 66%). In 6 cases the energy at some charge differed by over 0.1 eV, so the other charges and the levels are less sure. On 67 bindings in 14 semiconductors, r²SCAN in VASP differed by 0.024 eV (2%) on average, and at most by 0.18 eV (43%), for Cu in InP. That leaves out five in which VASP ended in another spin state, and those in which it gave no value. In 58 tests of r²SCAN, PBEsol and RPBE on small cells, these settings gave forces within 0.5% of those at 600 eV with the default cores.", "doubts": ["Some of these results are doubtful; see the notes after them."], "charge": {"at_the_core": 0, "in_the_perfect_crystal": 2}, "binding_energy_eV": {"r²SCAN": 0.61, "dielectric-dependent r²SCAN hybrid": 0.66}, "by_charge": {"+2": {"r²SCAN at the core": "3 P at 2.14–2.20 Å, 0.0 μB", "r²SCAN in the perfect crystal": "3 P at 2.22 Å, 0.0 μB"}, "+1": {"r²SCAN at the core": "3 P at 2.15–2.22 Å, 1.0 μB, and metastable, as freeing carriers to a band gains 0.25 eV", "r²SCAN in the perfect crystal": "3 P at 2.25 Å, 1.0 μB, and metastable, as freeing carriers to a band gains 0.12 eV"}, "0": {"r²SCAN at the core": "2 P at 1.94 Å, 0.0 μB", "r²SCAN in the perfect crystal": "leaves electrons in a band"}, "−2": {"r²SCAN at the core": "leaves electrons in a band", "r²SCAN in the perfect crystal": "not calculated"}}, "charge_levels": {"about": "Transitions between the charges that count, in eV above the perfect crystal's valence edge, so with no shallow, hydrogen-like ones. HSE06 has only the charges that r²SCAN makes stable, or nearly so, in or near its gap, at the core or in the crystal. The core's are given only within the window in which the clean core stays neutral, as judged by the clean array's bands and by opening a bond to trap two carriers.", "r²SCAN": {"crystal's_gap": 1.03, "in_the_perfect_crystal": "none found", "window": [0.37, 0.61], "at_the_core": {"+2/0": 0.43}, "binding_eV_with_the_Fermi_level_at_the_window's_ends": [0.8]}, "HSE06": {"crystal's_gap": 1.36, "in_the_perfect_crystal": "none found", "window": [0.91], "at_the_core": {"+2/0": 0.68}, "binding_eV_with_the_Fermi_level_at_the_window's_ends": [0.92]}}, "by_place": {"about": "r²SCAN's binding at each unlike place that it relaxed, with the charge +2 there and in the perfect crystal. It leaves out 1 where the defect didn't hold that charge or the other dislocation changed, which may be lower. ", "columns": ["x from the core's middle (Å)", "y", "the clean site's volume (% over the crystal's)", "nearest atoms", "binding (eV)"], "rows": [[9.6, -1.4, 0.9, "3 P at 2.14–2.20 Å"], [-2.0, 4.6, -6.9, "4 P at 2.23–2.39 Å"], [2.0, 4.3, -6.8, "3 P at 2.14–2.19 Å"], [9.0, -2.1, 1.4, "3 P at 2.16–2.24 Å", 0.07], [-7.5, 0.9, 0.8, "3 P at 2.14–2.28 Å"], [0.0, -8.2, 6.7, "3 P at 2.18–2.37 Å", -0.35]]}, "structures_in_r²SCAN": {"about": "Of the main states. Atoms are given in Å from the guest, with z along the line, and at the core y normal to {001}. The crystal's nearest neighbours are 2.56 Å apart. An interstitial's clean site is the six nearest atoms of the clean cell. A Löwdin charge depends on its basis, and suits only a comparison of the two places.", "clean_core": {"period_ang": 4.18, "in_8.35_ang_of_line": {"rings_of_3_4_5_or_7_atoms": {"5": 4, "7": 4}, "atoms_without_their_four_usual_neighbours": {"P bonded to 3 In and 1 P": 4}}, "shortest_and_longest_bonds_ang": {"In–P": [2.47, 2.72], "P–P": [2.23, 2.23]}, "least_and_greatest_bond_angle_deg": [92, 129]}, "at_the_core": {"ang_from_the_core's_middle": 0.0, "side": "level with its middle", "clean_site's_Voronoi_volume_percent_over_the_crystal's": -4.4, "nearest_atoms": "2 P at 1.94 Å", "host_atoms_that_moved_over_0.3_bonds": 2, "Lowdin_charge_e": 1.34, "moment_added_to_the_cell_muB": 0.0, "atoms": ["Be 0.00 0.00 0.00", "P 1.90 0.39 0.00", "P -1.90 0.39 0.00", "In -1.87 1.73 -2.17", "In -1.87 1.73 2.17", "In 1.87 1.73 -2.17", "In 1.87 1.73 2.17", "In -3.12 -1.79 0.00", "In 3.12 -1.79 0.00", "P 0.00 3.34 -2.06", "P 0.00 3.34 2.06", "P -1.12 0.30 -4.18", "P -1.12 0.30 4.18", "P 1.12 0.30 4.18", "P 1.12 0.30 -4.18", "P 2.40 -3.18 2.07", "P -2.39 -3.18 -2.07", "P -2.39 -3.18 2.07", "P 2.40 -3.18 -2.07"]}, "in_the_perfect_crystal": {"nearest_atoms": "3 P at 2.22 Å", "host_atoms_that_moved_over_0.3_bonds": 0, "Lowdin_charge_e": 1.46, "moment_added_to_the_cell_muB": 0.0, "charge_correction_eV": 0.22, "atoms": ["Be 0.00 0.00 0.00", "P 1.92 0.99 -0.51", "P -0.30 -2.14 -0.51", "P -1.41 0.99 1.40", "In 2.28 -1.61 -0.56", "In 0.98 2.07 1.70", "In -1.63 -1.61 1.70", "P -1.55 1.10 -2.69", "In 0.85 1.96 -2.70", "In -1.56 -1.46 -2.70", "In -2.77 1.96 -0.62", "P -0.30 -2.37 3.69", "P 2.13 1.07 3.69", "P 3.35 -2.37 1.59", "In 2.11 -1.49 3.65"]}}, "notes_on_the_results": {"doubts": ["So whatever happens over about 5 Å from a core may owe more to the cell than to a lone dislocation."]}, "run_times": ["r²SCAN relaxation of the host alone in the dipole's cell, with a search for lower electronic states, in our DFT code (560 atoms): 52 s on one H200.", "a search of a defect's sites and shapes, with the learned potential PET-MAD, 2 runs (560 to 576 atoms): 192 to 439 s each on 16 vCPUs (AMD EPYC, Intel Xeon).", "r²SCAN relaxation of the defect in the dipole's cell, with a search for lower electronic states, in our DFT code, 19 runs (561 atoms): 49 to 167 s each on one H100.", "relaxations with a learned potential, and not DFT, 11 runs (561 to 577 atoms): 6 to 24 s each on one shared H100.", "r²SCAN relaxation of the host after the guest has left, in the dipole's cell, with a search for lower electronic states, in our DFT code (560 atoms): 55 s on one H100.", "HSE06 single point of the defect in the dipole's cell, with a search for lower electronic states, in our DFT code, 2 runs (561 atoms): 119 to 121 s each on one H100.", "HSE06 single point of the host alone in the dipole's cell, with a search for lower electronic states, in our DFT code (560 atoms): 99 s on one H200.", "r²SCAN relaxation of carriers that the clean core traps, in the dipole's cell, with a search for lower electronic states, in our DFT code, 2 runs (560 atoms): 76 to 107 s each on one H200.", "dielectric-dependent r²SCAN hybrid single point of the defect in the dipole's cell, with a search for lower electronic states, in our DFT code (561 atoms): 150 s on one H100.", "dielectric-dependent r²SCAN hybrid single point of the host alone in the dipole's cell, with a search for lower electronic states, in our DFT code (560 atoms): 132 s on one H200.", "r²SCAN relaxation of the host alone in the perfect supercell, with a search for lower electronic states, in our DFT code (576 atoms): 46 s on one H100.", "r²SCAN relaxation of the defect in the perfect supercell, with a search for lower electronic states, in our DFT code, 6 runs (577 atoms): 51 to 409 s each on one H100.", "HSE06 single point of the defect in the perfect supercell, with a search for lower electronic states, in our DFT code, 2 runs (577 atoms): 123 to 148 s each on one H100.", "HSE06 single point of the host alone in the perfect supercell, with a search for lower electronic states, in our DFT code (576 atoms): 111 s on one H200.", "dielectric-dependent r²SCAN hybrid single point of the defect in the perfect supercell, with a search for lower electronic states, in our DFT code (577 atoms): 166 s on one H100.", "dielectric-dependent r²SCAN hybrid single point of the host alone in the perfect supercell, with a search for lower electronic states, in our DFT code (576 atoms): 148 s on one H200."]}